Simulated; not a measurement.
{"formula": "ZnNiMnF6", "space_group": "P-31c", "property": "Bader charges", "method": {"name": "r²SCAN+U (U = 2.4 eV on Ni and 1.7 eV on Mn), with Bader's analysis of the density", "program": "our DFT code", "known_error": "In our tests on over 100 crystals, our DFT code's and VASP's mean charges of an element differed by 0.01 e in the median, and by about 0.3 e at most, in perchlorates, where our DFT code's match a calculation with all the electrons."}, "notes": ["A Bader charge is not an oxidation state: in a salt it's usually smaller, and in an alloy it also counts how the atoms share the space.", "Our own script averages the atoms' charges, and gives any maximum of the density on a bond between two like atoms of a non-metal or metalloid to those atoms.", "The remaining notes are on the crystal's structure and ground state.", "In our tests on five chlorides and bromides, the gap in r²SCAN with a U was up to 1.5 eV too narrow. We have tested no fluoride, whose gap may be several eV too narrow.", "r²SCAN+U can choose the wrong magnetic order, or give one to a crystal that really has none."], "values": {"mean_charges_e": {"Zn": 1.51, "Ni": 1.49, "Mn": 1.69, "F": -0.78}, "mean_basin_volumes_Å3": {"Zn": 8.5, "Ni": 8.7, "Mn": 10.2, "F": 13.2}}, "structure": {"cell": {"a": 5.171, "c": 9.19}, "sites": [["Zn", "2c", "1/3", "2/3", 0.25], ["Ni", "2d", "2/3", "1/3", 0.25], ["Mn", "2b", 0, 0, 0], ["F", "12i", 0.003, 0.3434, 0.632]], "relaxed_in": "r²SCAN+U (U = 2.4 eV on Ni and 1.7 eV on Mn)", "starting_structure": "a calculated one from the Alexandria database"}, "ground_state": {"method": "r²SCAN+U", "program": "our DFT code", "energy_above_hull_meV_per_atom": 10, "magnetic_order": "ferrimagnetic"}, "run_times": {"this_property": ["Our DFT code, r²SCAN+U single point with Bader charges (18 atoms, 196 k-points, spin-polarised): 19 s on 16 vCPUs (AMD EPYC)."]}}